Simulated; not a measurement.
{"formula": "Li2CaPaSe4", "space_group": "I-4m2", "property": "effective masses", "method": {"name": "r²SCAN without spin–orbit coupling or phonons, as the bare bands' conductivity masses, averaged over each edge's carriers at 300 K", "program": "The DFT code and BoltzTraP2 26.3.1", "known_error": "We have no test on magnets or on bands as narrow as its holes', whose masses depend strongly on the functional, and whose real carriers often hop as small polarons."}, "notes": ["A carrier's mass is the harmonic mean over directions.", "The distance to the next band is the least at one k-point, among the states within 0.1 eV of the edge.", "The masses are averaged over magnetic domains.", "The moments are held in their order, which a real crystal may have lost at 300 K. Another order, even of nearly the same energy, can halve or double a heavy mass.", "Values are capped at 50 mₑ. A heavier mass is only rough, and the interpolation's noise can make it far too light.", "The magnetic cell is 4 times as large as the crystal's primitive cell. That folds the bands, so the next band can be the same one, brought from another wavevector.", "In reality an actinide's 5f bands are much changed by spin–orbit coupling and by correlation, which are left out, so the figures for any edge that is made of them are only a rough guide.", "The remaining notes are on the crystal's structure and ground state.", "Few compounds of Pa have been made, so a missing competing phase is likelier than usual.", "A partly filled 5f shell has several states in r²SCAN, and a calculation can end in one that is up to 0.1 eV per atom above the lowest, with another gap and another ranking of the magnetic orders.", "r²SCAN puts the filled 5f levels of protactinium too high and the empty ones too low, so the real gap may be much wider than r²SCAN's.", "With spin–orbit coupling a gap in r²SCAN is usually too narrow, so it needn't be nearer the real one than the gap without.", "r²SCAN can choose the wrong magnetic order, or give one to a crystal that really has none."], "caution": "Some of these results are doubtful; see the notes after them.", "structure": {"cell": {"a": 5.776, "c": 11.678}, "sites": [["Li", "2a", 0, 0, 0], ["Li", "2c", 0, 0.5, 0.25], ["Ca", "2b", 0, 0, 0.5], ["Pa", "2d", 0, 0.5, 0.75], ["Se", "4e", 0, 0, 0.2475], ["Se", "4f", 0, 0.5, 0.5092]], "relaxed_in": "r²SCAN", "starting_structure": "a calculated one from the Alexandria database"}, "values": {"electron_mass_mₑ": 0.95, "electron_masses_by_direction_mₑ": {"in the ab plane": 0.7, "along c": 3.5}, "electron_density_of_states_mass_mₑ": 1.0, "effective_density_of_conduction_states_at_300_K_per_cm3": 2.6e+19, "distance_to_the_next_conduction_band_of_its_spin_eV": 0.08, "hole_mass_mₑ": "over 50", "hole_masses_by_direction_mₑ": {"in the ab plane": "over 50", "along c": "over 50"}, "hole_density_of_states_mass_mₑ": 27, "effective_density_of_valence_states_at_300_K_per_cm3": 3.6e+21, "distance_to_the_next_valence_band_of_its_spin_eV": 0.0}, "ground_state": {"method": "r²SCAN", "program": "dft", "energy_above_hull_meV_per_atom": 21, "magnetic_order": "antiferromagnetic"}, "notes_on_the_results": {"notes": ["Holes: 1300 mₑ in the ab plane and 340 along c, with a harmonic mean of 660. Their density-of-states mass, with all bands and valleys, is 27.4 mₑ. At the edge's own wavevector, the next band of its spin lies 0.01 eV lower. Among the states within 0.1 eV of the edge, that vertical distance falls to zero.", "The gap of these bands, 0.79 eV, is well under HSE06's, 2.01, so their edges may be other states than the real ones, or have other shapes.", "The remaining notes are on the crystal's structure and ground state.", "The ground state's moments on protactinium are the spins alone, without the orbital moments that spin–orbit coupling brings. The real moments on protactinium, and their order, may be quite different, or they may vanish.", "The ground state's band edges weren't searched for again with spin–orbit coupling, so its gap with that may be too wide."]}, "run_times": {"this_property": ["r²SCAN single point with band energies, 6 runs (32 atoms, 60 k-points, spin-polarised): from 3.9 min (bands at 1 k-point) to 14 min (bands at 320 k-points) on 16 vCPUs, summing to 45 min.", "BoltzTraP2, band interpolation and Boltzmann transport (32 atoms, 20 bands, 465 irreducible k-points): 5 s on 4 vCPUs (AMD EPYC).", "Together these used 12 vCPU-hours."]}}